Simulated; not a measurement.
{"molecule": "ZrCl2(OEt)", "what": "The cross section and rate for the ionisation of dichloro(ethoxo)zirconium by electrons, with its polarisability, in the gas", "formula": "C2H5Cl2OZr", "ligands": {"OEt": "ethoxo"}, "about": "Each species is calculated as one molecule in vacuum, in its lowest form found. Molecules are chosen to fill series, and some have never been made.", "series": ["The ions of MCl2(OEt), in the gas", "The ions of ZrCl2X, in the gas", "The ions of ZrClₙ(OEt), in the gas", "The ions of ZrCl₃₋ₙ(OEt)ₙ, in the gas"], "method": {"structure": "The lowest form found of the neutral, a doublet, from starts that the learned potential OrbMol-v2 proposed. It was relaxed in ωB97X-D3(BJ), in PySCF.", "cross_section": "The binary-encounter-Bethe (BEB) model of Kim and Rudd (Phys. Rev. A 50, 3954), a formula with no fitted constant, on the binding and kinetic energies of Hartree–Fock orbitals from PySCF 2.15.1. Those are in def2-TZVP. The level with the largest share (99%) of the orbital that ωB97X-D3(BJ)'s ion lacks is moved to ωB97M-V's vertical ionisation energy, as is any that lies above that, and the others keep Hartree–Fock's energies, which are often too deep. The rates depend strongly on those levels, so they're rougher than the peak. It's the total over all the ions that a collision gives, but leaves out excitation followed by autoionisation. Orbitals of like energies are listed together. Atoms beyond Ne have that basis uncontracted, and SBKJC core potentials, after Huo and Kim (Chem. Phys. Lett. 319, 576). Ionisation from those cores is left out.", "on_G₀W₀'s_levels": "The same sum, on ωB97X-D3(BJ)'s orbitals in that basis, with their binding energies from PySCF's G₀W₀ (density-fitted, by analytic continuation), and with no level moved. Each estimates a band of the photoelectron spectrum, without spin–orbit coupling, though beyond about 20 eV a real band often breaks up into satellites. Levels that DFT puts deeper than 40 eV only keep DFT's energies, and are marked so. A level's make-up is Löwdin's, in the free atoms' orbitals. Each spin has levels of its own, which only roughly stand for the ion's multiplets.", "dipole_and_polarisability": "ωB97M-V without its VV10 term, in PySCF, with all electrons in x2c-TZVPPall and diffuse functions. The polarisability is the electronic part alone, from the dipole in small static fields."}, "checks_against_measurements": ["On 1 measured peak cross section of a transition metal's compound, BEB on Hartree–Fock's levels is off by 0.30 Å² (2.0%), but that is too few to judge. BEB on G₀W₀'s levels is off by 9.7%.", "The rates, and the cross sections away from the peak, aren't checked.", "On 23 measured first photoelectron bands of transition metals' compounds (mostly closed shells), G₀W₀ is off by a mean of 0.25 eV (2.6%) and at most 0.7 eV, which passes the limit of 5% that was set beforehand. Their deeper levels aren't checked.", "On 16 measured polarisabilities (of hydrides, halides, three metallocenes and OsO4), ωB97M-V is off by a mean of 0.31 Å³ (3.6%), which passes the limit of 6% that was set beforehand, as do its trends. It had no case like this one, so this counts as unchecked."], "vertical_ionisation_energy_eV": {"ωB97M-V": 7.31, "PBE0-D3(BJ)": 7.29, "r²SCAN-D4": 7.24, "B2GP-PLYP-D3(BJ)": 7.24, "CCSD(T)": 7.3}, "Hartree–Fock_orbitals_[binding_eV,kinetic_eV,electrons]": [[8.7, 30.8, 1, "moved to the ionisation energy"], [12.3, 30.2, 2], [12.4, 26.4, 2], [12.6, 38.4, 3], [12.7, 22.4, 4], [12.8, 41.3, 1], [13.6, 30.6, 2], [13.9, 24.9, 2], [14.9, 33.4, 4], [16.5, 44.5, 2], [17.9, 44.1, 2], [18.1, 30.2, 2], [23.2, 40.7, 2], [27.7, 40.7, 2], [28.7, 16.0, 4], [35.8, 69.1, 2], [41.0, 42.1, 1], [41.9, 39.9, 1], [43.0, 41.2, 4], [69.6, 27.7, 2], [306.5, 436.0, 4], [559.7, 794.4, 2]], "BEB_cross_section_Å²": {"8 eV": 0.0977, "10 eV": 0.388, "12 eV": 0.638, "15 eV": 2.29, "20 eV": 6.13, "30 eV": 11.4, "50 eV": 15.8, "70 eV": 16.8, "100 eV": 16.4, "200 eV": 13.1, "500 eV": 7.69, "1000 eV": 4.66}, "its_peak": {"eV": 76, "Å²": 16.8}, "BEB_rate_coefficient_for_Maxwellian_electrons_m³_per_s": {"kT = 2 eV": {"value": 5.4e-16, "with_the_methods'_highest_and_lowest_ionisation_energies": [5.4e-16, 5.6e-16]}, "kT = 3 eV": {"value": 3.6e-15, "with_the_methods'_highest_and_lowest_ionisation_energies": [3.6e-15, 3.7e-15]}, "kT = 5 eV": {"value": 2.2e-14, "with_the_methods'_highest_and_lowest_ionisation_energies": [2.2e-14, 2.3e-14]}, "kT = 10 eV": {"value": 1.2e-13, "with_the_methods'_highest_and_lowest_ionisation_energies": [1.2e-13, 1.2e-13]}}, "on_G₀W₀'s_levels": {"G₀W₀_levels_[binding_eV,kinetic_eV,electrons,make-up]": [[7.4, 29.9, 1, "70% Zr 4d, 26% Zr 5s"], [11.3, 41.8, 2, "46% Cl 3p, 36% O 2p"], [11.6, 39.0, 2, "38% Cl 3p, 34% O 2p"], [11.8, 30.7, 4, "67% Cl 3p"], [11.9, 22.8, 4, "90% Cl 3p"], [12.6, 30.3, 2, "60% Cl 3p"], [12.9, 25.0, 2, "82% Cl 3p"], [14.1, 33.7, 4, "46% C 2p, 33% H 1s"], [15.1, 43.2, 2, "48% C 2p, 34% O 2p"], [16.5, 45.2, 2, "39% O 2p, 35% C 2p"], [16.8, 29.5, 2, "56% C 2p, 23% H 1s"], [20.9, 42.2, 2, "31% C 2s, 30% H 1s"], [24.1, 16.0, 4, "90% Cl 3s"], [24.5, 42.4, 2, "49% C 2s, 25% H 1s"], [30.7, 70.1, 2, "59% O 2s"], [37.2, 40.8, 2, "98% Zr 4p"], [38.0, 40.7, 4, "94% Zr 4p"], [61.5, 27.8, 2, "98% Zr 4s", "DFT's"], [280.6, 435.5, 4, "99% C 1s", "DFT's"], [523.6, 793.8, 2, "100% O 1s", "DFT's"]], "BEB_cross_section_Å²": {"8 eV": 0.0894, "10 eV": 0.38, "12 eV": 0.787, "15 eV": 3.23, "20 eV": 7.61, "30 eV": 13.5, "50 eV": 18.1, "70 eV": 19.1, "100 eV": 18.5, "200 eV": 14.5, "500 eV": 8.49, "1000 eV": 5.13}, "its_peak": {"eV": 72, "Å²": 19.1}, "BEB_rate_coefficient_for_Maxwellian_electrons_m³_per_s": {"kT = 2 eV": 6.6e-16, "kT = 3 eV": 4.6e-15, "kT = 5 eV": 2.8e-14, "kT = 10 eV": 1.4e-13}, "agreement": "Its first level, at 7.37 eV, is 1% above ωB97M-V's vertical ionisation energy. Its peak is 13% above that on Hartree–Fock's levels, and its rate at kT = 3 eV is 26% above theirs."}, "in_ωB97M-V": {"dipole_moment_D": 3.59, "mean_polarisability_Å³": 15.6}, "atoms_in_ωB97X-D3(BJ)_Å": "Zr 0.000 0.000 0.000; Cl -2.200 -0.851 0.023; Cl 0.517 2.301 -0.087; C 1.796 -3.569 0.558; C 2.413 -2.238 0.170; O 1.423 -1.234 0.078; H 1.059 -3.882 -0.185; H 2.570 -4.338 0.625; H 1.298 -3.493 1.528; H 2.915 -2.309 -0.800; H 3.153 -1.920 0.911", "run_times": ["ωB97X-D3(BJ) relaxations of a neutral species, with its vibrations, and its single points in four functionals and with spin–orbit coupling, and its ions at that structure, its Hartree–Fock orbitals and its dipole in small fields, in PySCF (11 atoms): 1,092 s on 8 vCPUs (AMD EPYC).", "ωB97X-D3(BJ) single points of a neutral and its cation, with the neutral's Hartree–Fock orbitals and G0W0 levels, in PySCF (11 atoms): 176 s on 4 vCPUs (Intel Xeon)."]}